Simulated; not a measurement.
{"formula": "Na3LiF4", "space_group": "Cmmm", "property": "effective masses", "method": {"name": "r²SCAN without spin–orbit coupling or phonons, as the bare bands' conductivity masses, averaged over each edge's carriers at 300 K", "program": "The DFT code and BoltzTraP2 26.3.1", "known_error": "We have no test on bands as narrow as its holes', whose masses depend strongly on the functional, and whose real carriers often hop as small polarons, while in our tests the electrons' masses of 12 semiconductors were 8% off HSE06's."}, "notes": ["A carrier's mass is the harmonic mean over directions.", "The distance to the next band is the least at one k-point, among the states within 0.1 eV of the edge.", "The remaining notes are on the crystal's structure and ground state.", "The gap of a halide in r²SCAN is typically 25 to 35% too narrow, by our tests."], "caution": "The crystal's structure or ground state is in some doubt; see the notes after the results.", "structure": {"cell": {"a": 6.331, "b": 8.919, "c": 3.159}, "sites": [["Na", "2a", 0, 0, 0], ["Na", "4f", 0.25, 0.25, 0.5], ["Li", "2b", 0.5, 0, 0], ["F", "4h", 0.2654, 0, 0.5], ["F", "4i", 0, 0.2603, 0]], "relaxed_in": "r²SCAN", "starting_structure": "a calculated one from the Alexandria database"}, "values": {"electron_mass_mₑ": 0.63, "electron_masses_by_direction_mₑ": {"along c": 0.62, "along b": 0.63, "along a": 0.63}, "electron_density_of_states_mass_mₑ": 0.62, "effective_density_of_conduction_states_at_300_K_per_cm3": 1.2e+19, "conduction_bottom_at": "Γ", "distance_to_the_next_conduction_band_eV": 3.64, "hole_mass_mₑ": 6.7, "hole_masses_by_direction_mₑ": {"along c": 6.5, "along b": 6.7, "along a": 6.8}, "hole_density_of_states_mass_mₑ": 12, "effective_density_of_valence_states_at_300_K_per_cm3": 9.9e+20, "valence_top_at": "Γ", "distance_to_the_next_valence_band_eV": 0.0}, "ground_state": {"method": "r²SCAN", "program": "dft", "energy_above_hull_meV_per_atom": 38, "magnetic_order": "none"}, "notes_on_the_results": {"notes": ["Two bands meet at the valence top, to within 5 meV.", "The remaining notes are on the crystal's structure and ground state.", "Learned potentials relaxed some other structures of this formula and put them higher, and DFT didn't calculate them, so one may still be lower."]}, "run_times": {"this_property": ["r²SCAN single point with band energies, 5 runs (8 atoms, 120 k-points): from 11 s (bands at 112 k-points) to 16 s (bands at 320 k-points) on 4 vCPUs (Intel Xeon), summing to 65 s.", "BoltzTraP2, band interpolation and Boltzmann transport (8 atoms, 8 bands, 468 irreducible k-points): 14 s on 4 vCPUs (AMD EPYC).", "Together these used 5.3 vCPU-minutes."]}}